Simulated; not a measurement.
{"formula": "Y2CoRhZn", "space_group": "Imm2", "property": "magnetic moments under pressure", "method": {"name": "r²SCAN, from cells of slightly less and more volume with the shape and atoms relaxed, at 0 K", "program": "dft", "known_error": "In our tests of r²SCAN on three strongly magnetic metals, the net moment's fall with pressure was within 12% of the measured one in two of them, but three times too small in YFe₂, and in 29 crystals whose d ln m/d ln V was 1 or more, another meta-GGA found no magnetic order in half, and typically differed by a factor of two in the rest."}, "notes": ["The remaining notes are on the crystal's structure and ground state.", "r²SCAN puts the magnetic metals Cr, Fe and Co too low in energy beside many of their compounds, so one that has been made can seem unstable, most of all where that element is among its competing phases.", "r²SCAN can give a metal moments that are too large, or that the real one lacks, and can choose the wrong order."], "values": {"log_moment_slope_with_log_volume": 2.32, "hydrostatic_bulk_modulus_GPa": 94.6}, "structure": {"cell": {"a": 4.2, "b": 8.245, "c": 5.555}, "sites": [["Y", "4d", 0, 0.2916, 0], ["Co", "2a", 0, 0, 0.2704], ["Rh", "2a", 0, 0, 0.7093], ["Zn", "2b", 0, 0.5, 0.5074]], "relaxed_in": "r²SCAN", "starting_structure": "a calculated one from the Open Quantum Materials Database"}, "ground_state": {"method": "r²SCAN", "program": "dft", "energy_above_hull_meV_per_atom": 54, "magnetic_order": "antiferromagnetic"}, "notes_on_the_results": {"notes": ["With 2% less and more volume (steps of 0.02 in ln V), and the shape and atoms relaxed, in the same magnetic order, the pressure changes by +1.97 and −1.81 GPa, which is a bulk modulus of 94.6 GPa. Each 1% of volume changes a by 0.29%, b by 0.37% and c by 0.34%.", "The integral of the spin density's size, which is 0.42 μB per atom, changes by −4.66% when squeezed and by +4.61% when stretched, so d ln m/d ln V is 2.32."]}, "run_times": {"this_property": ["r²SCAN relaxation in a fixed cell, 7 runs (10 atoms, 432 k-points, spin-polarised): from 54 s (1 step) to 86 s (3 steps) on 16 vCPUs, summing to 8.2 min."]}}